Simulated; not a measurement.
{"what": "Decomposition of AlClF2 in the gas", "formula": "AlClF2", "about": "The first step by which one uncharged molecule falls into two, in the gas, which competes with atomic layer deposition. Routes of several steps, chains of radicals, reactions between molecules and those on surfaces weren't searched, and any of them can be far faster. The molecule is a precursor, a co-reactant or a possible by-product of a cycle that deposits a conductor, and may never have been made. Formulas show which atoms are joined, and no multiple bonds.", "method": {"program": "The DFT code, in Gaussian basis sets, with all electrons and scalar relativity (X2C), but for the values that are marked as in plane waves.", "search": "The learned potential OrbMol-v2 searched each species' shapes, conformers and spins. It also ranked the breaking of every bond outside a ring, and the usual eliminations, in which an atom or group moves through a ring of up to six to another that then leaves. It sought the saddles of up to six with low products. DFT followed the loss of each ligand from a metal, and what the potential found likeliest of the rest. Retro-ene steps, those that break two bonds of a ring, and most within one alkyl group weren't searched.", "structures": "The lowest few forms of each low spin, and the saddles, were relaxed in PBE0-D3(BJ), which also gave the harmonic vibrations. That used x2c-TZVPPall on C and H, and the energies' basis on other atoms.", "energies": "Single points on those structures, each with a search for lower electronic states, in x2c-TZVPPall (quadruple zeta from K on) with added diffuse functions, and with no counterpoise correction. Open shells are unrestricted, and so is a singlet where that lowers it. Each species has the spin that is lowest in ωB97M-V, which is the main method, and a saddle has the molecule's. ωB97M(2) is a double hybrid, which can fail badly for a partly filled d shell.", "CCSD(T)": "On restricted Hartree–Fock orbitals, in x2c-TZVPPall, plus MP2's change on going to x2c-QZVPPall with added diffuse functions. Hf to Hg instead have cc-pwCVTZ-PP and cc-pwCVQZ-PP, with core potentials. The valence is correlated, with any shells just under it. It isn't extrapolated to a complete basis.", "plane_waves": "Four functionals that are used on metals' surfaces are shown for comparison, and enter no rate. They are PAW single points on the same structures and spins, with 10 Å or more between periodic images, and cutoffs centred on 510 or 570 eV. RPBE has no dispersion, and optB88-vdW is close kin to rev-vdW-DF2, so their agreement shows little.", "thermal_terms": "An ideal gas of rigid rotors with unscaled harmonic vibrations, in one conformer. The entropy of modes under about 100 cm⁻¹ is damped by Grimme's formula. All the methods share these terms, and the spin–orbit shift.", "charges_and_bond_orders": "Intrinsic charges come from the DFT code's own form of intrinsic atomic orbitals, and bond orders are Wiberg–Mayer indices in similar orbitals.", "rates": "A channel with a saddle has transition-state theory's rate, with no tunnelling. One without is a rough ceiling, as no path was calculated: the equilibrium constant, times the rate at which its products would rejoin at every collision of hard spheres 5 Å across. That ceiling and kT/h cap every channel. A barrier to rejoining, a change of spin or the need to line up can make the real rate lower by powers of ten. Each is then slowed to 100 Pa of N2 by Lindemann and Hinshelwood's formula, with strong collisions and harmonic states. They're forward rates alone, and an error of 10 kJ/mol changes one 8-fold at 300 °C. The shared entropies' error can be tenfold too, and isn't in the spread."}, "check_against_measurements": "On 36 measured main-group bond enthalpies (nearly all to H, halogens or alkyls, and none of them to Ga or In), ωB97M-V is off by a mean of 10 kJ/mol (3.1%), and passes the marks that were set beforehand. Those had too few cases like this molecule's fastest channel to check it. Against 5 measured rates of silanes' and aluminium alkyls' eliminations at high pressure, the rates were off by a mean factor of 18.1 in ωB97M-V, 19.8 in PBE0-D3(BJ) and 86.0 in r²SCAN-D4. As free-energy barriers, in ωB97M-V, 8 differences between them of over 0.2 eV (0.68 on average) were 29% off, and 100% had the right sign. So ωB97M-V missed our pass mark (tenfold, with differences under 50% off and 85% right in sign). No transition metal's rate was checked, nor the slowing at low pressure.", "searched": {"starts_of_the_molecule": 20, "channels_ranked_by_the_learned_potential": 4, "saddles_sought": 0, "saddles_that_it_found": 0}, "channels": [{"reaction": "AlClF2 → AlF2 + Cl", "how": "a ligand leaves the metal", "products_less_the_molecule": {"enthalpy_at_298_K_kJ_per_mol": {"ωB97M-V": 491.7, "PBE0-D3(BJ)": 471.9, "r²SCAN-D4": 477.6, "ωB97M(2)": 477.9, "CCSD(T)": 482.5}, "agreement": "They agree on its sign, and span 20 kJ/mol, or 4% of ωB97M-V's.", "the_same_in_plane_waves": {"rev-vdW-DF2": 461.8, "r²SCAN+rVV10": 477.7, "optB88-vdW": 459.5, "RPBE": 444.6}, "spin–orbit_shift_within_those_kJ_per_mol (only degenerate radicals' and atoms' first-order lowering)": -3.7, "PBE0-D3(BJ)_entropy_at_298_K_and_1_bar_J_per_mol_K": 132}, "ceiling_on_the_forward_rate_at_300_°C": {"log10_per_s_in_100_Pa_of_N2": {"ωB97M-V": -31.0, "PBE0-D3(BJ)": -29.3, "r²SCAN-D4": -29.8, "ωB97M(2)": -29.8, "CCSD(T)": -30.2}, "in_ωB97M-V": {"at_high_pressure": {"log10_per_s": -28.0, "Arrhenius_energy_kJ_per_mol": 490, "log10_of_the_prefactor_per_s": 16.6}, "log10_of_the_share_of_10_Pa_of_this_reactant_that_this_step_alone_would_split_at_equilibrium": -17.0}}}, {"reaction": "AlClF2 → AlClF + F", "how": "a ligand leaves the metal", "products_less_the_molecule": {"enthalpy_at_298_K_kJ_per_mol": {"ωB97M-V": 643.4, "PBE0-D3(BJ)": 615.3, "r²SCAN-D4": 628.2, "ωB97M(2)": 634.4, "CCSD(T)": 646.5}, "agreement": "They agree on its sign, and span 31 kJ/mol, or 5% of ωB97M-V's.", "the_same_in_plane_waves": {"rev-vdW-DF2": 640.8, "r²SCAN+rVV10": 634.0, "optB88-vdW": 638.3, "RPBE": 605.5}, "spin–orbit_shift_within_those_kJ_per_mol (only degenerate radicals' and atoms' first-order lowering)": -1.7, "PBE0-D3(BJ)_entropy_at_298_K_and_1_bar_J_per_mol_K": 143}, "ceiling_on_the_forward_rate_at_300_°C": {"log10_per_s_in_100_Pa_of_N2": {"ωB97M-V": -44.2, "PBE0-D3(BJ)": -41.7, "r²SCAN-D4": -42.8, "ωB97M(2)": -43.4, "CCSD(T)": -44.5}, "in_ωB97M-V": {"at_high_pressure": {"log10_per_s": -41.2, "Arrhenius_energy_kJ_per_mol": 642, "log10_of_the_prefactor_per_s": 17.3}, "log10_of_the_share_of_10_Pa_of_this_reactant_that_this_step_alone_would_split_at_equilibrium": -23.6}}}], "these_channels_together": {"conditions": "10 Pa of the vapour in 100 Pa of N2. In ωB97M-V at 300 °C the fastest is AlClF2 → AlF2 + Cl, which has only a ceiling. It's for single molecules, with no oligomer counted.", "fastest_of_them_at_300_°C": "the same in every method", "log10_of_the_ceiling_on_the_forward_rate_per_s": {"100 °C": {"ωB97M-V": -54.4, "PBE0-D3(BJ)": -51.7, "r²SCAN-D4": -52.5, "ωB97M(2)": -52.5, "CCSD(T)": -53.2}, "200 °C": {"ωB97M-V": -40.2, "PBE0-D3(BJ)": -38.1, "r²SCAN-D4": -38.7, "ωB97M(2)": -38.7, "CCSD(T)": -39.2}, "300 °C": {"ωB97M-V": -31.0, "PBE0-D3(BJ)": -29.3, "r²SCAN-D4": -29.8, "ωB97M(2)": -29.8, "CCSD(T)": -30.2}, "400 °C": {"ωB97M-V": -24.6, "PBE0-D3(BJ)": -23.1, "r²SCAN-D4": -23.5, "ωB97M(2)": -23.6, "CCSD(T)": -23.9}}, "spread_across_methods_in_powers_of_ten": {"100 °C": 2.7, "200 °C": 2.1, "300 °C": 1.7, "400 °C": 1.5}, "°C_at_which_the_ceiling_on_the_forward_rate_reaches_0.01_per_s": {"ωB97M-V": "over 800", "PBE0-D3(BJ)": "over 800", "r²SCAN-D4": "over 800", "ωB97M(2)": "over 800", "CCSD(T)": "over 800"}, "°C_at_which_AlClF2 → AlF2 + Cl_alone_would_split_1%_of_10_Pa_of_its_reactant_at_equilibrium": {"ωB97M-V": "over 800", "PBE0-D3(BJ)": "over 800", "r²SCAN-D4": "over 800", "ωB97M(2)": "over 800", "CCSD(T)": "over 800"}}, "species": [{"species": "AlClF2", "spin_in_ωB97M-V": "singlet", "in_PBE0-D3(BJ)": {"ligands": [{"ligand": "Cl", "count": 1, "distances_Å": {"Al–Cl": [2.06]}, "summed_bond_order": 1.0, "intrinsic_charge_e": -0.35}, {"ligand": "F", "count": 2, "distances_Å": {"Al–F": [1.631]}, "summed_bond_order": 0.66, "intrinsic_charge_e": -0.6}], "centre's_charge_e": {"intrinsic": 1.56, "Bader": 2.52}, "dipole_moment_D": 0.51, "highest_filled_level_eV": -9.98, "orbital_gap_eV": 8.38, "zero_point_energy_kJ_per_mol": 17.7, "entropy_at_298_K_J_per_mol_K": 299, "atoms_Å": "Al 0.000 0.000 0.000; Cl 1.550 0.713 -1.154; F 0.096 -1.473 0.693; F -1.341 0.899 0.232"}}, {"species": "AlF2", "spin_in_ωB97M-V": "doublet", "in_PBE0-D3(BJ)": {"ligands": [{"ligand": "F", "count": 2, "distances_Å": {"Al–F": [1.647]}, "summed_bond_order": 0.69, "intrinsic_charge_e": -0.61}], "centre's_charge_e": {"intrinsic": 1.21, "Bader": 1.78}, "atoms_Å": "Al 0.000 0.000 0.000; F 0.640 1.032 1.113; F -1.525 0.249 -0.569"}}, {"species": "Cl", "spin_in_ωB97M-V": "doublet"}, {"species": "AlClF", "spin_in_ωB97M-V": "doublet", "in_PBE0-D3(BJ)": {"ligands": [{"ligand": "Cl", "count": 1, "distances_Å": {"Al–Cl": [2.1]}, "summed_bond_order": 1.02, "intrinsic_charge_e": -0.36}, {"ligand": "F", "count": 1, "distances_Å": {"Al–F": [1.648]}, "summed_bond_order": 0.68, "intrinsic_charge_e": -0.6}], "centre's_charge_e": {"intrinsic": 0.97, "Bader": 1.7}, "atoms_Å": "Al 0.000 0.000 0.000; Cl 0.920 1.064 1.559; F 0.110 -1.644 -0.021"}}, {"species": "F", "spin_in_ωB97M-V": "doublet"}], "relaxed_again_in_plane_waves": {"method": "From the same search, relaxed in rev-vdW-DF2 with the spin held, and with vibrations by finite differences. Its entropy is harmonic, at 1 bar, with softer modes raised to 50 cm⁻¹.", "species": [{"species": "AlClF2", "in_rev-vdW-DF2": {"spin": "singlet", "entropy_at_298_K_J_per_mol_K": 300, "wavenumbers_cm⁻¹_(imaginary_as_negative)": "179 227 250 491 802 917"}}]}, "run_times": ["search over shapes, conformers and spins, with the learned potential OrbMol-v2, 3 runs (3 to 4 atoms): 13 to 15 s each on 4 vCPUs (AMD EPYC, Intel Xeon).", "rev-vdW-DF2 relaxations and vibrations in plane waves, in the DFT code (4 atoms): 267 s on 8 vCPUs (AMD EPYC).", "single points in four functionals in plane waves, in the DFT code, 6 runs (1 to 4 atoms): 52 to 276 s each on 8 vCPUs (AMD EPYC).", "PBE0-D3(BJ) relaxations and vibrations, in the DFT code, 5 runs (1 to 4 atoms): 5 to 45 s each on 4 vCPUs (AMD EPYC).", "single points in four functionals, with PBE0's charges and bond orders, in the DFT code, 5 runs (1 to 4 atoms): 4 to 22 s each on 4 vCPUs (AMD EPYC).", "survey of the ways to fall apart, with the learned potential OrbMol-v2 (4 atoms): 31 s on 4 vCPUs (Intel Xeon).", "CCSD(T) in a triple-zeta basis, and MP2 in a quadruple-zeta one, in the DFT code, 5 runs (1 to 4 atoms): 3 to 12 s each on 4 vCPUs (AMD EPYC)."]}